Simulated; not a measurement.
{"fragment": "Ru(acac)(CO)", "formula": "RuC6H7O3", "abbreviations": {"acac": "acetylacetonate, C5H7O2"}, "face": "RuAl(110)", "about": "Part of a network of reactions for the thermal atomic layer deposition of RuAl on itself. The slab was cut from the crystal at rev-vdW-DF2's lattice (a = 2.993 Å), and is 6.3 Å thick, with its lowest 50% of atoms held and Al and Ru outermost. In rev-vdW-DF2 its surface energy is 42% above that of the lowest face that was tried, (100), at chemical potentials midway between those of the film's equilibria with its two neighbouring solids. In rev-vdW-DF2's tests of this slab with Cl, CO and an adatom, a finer k-mesh than the energies' moved an energy of adsorption by up to 0.007 eV (0.4%), a wider cell (where the site was the same) by 0.01 eV (0.6%), and more held layers by 0.05 eV (2.7%), where the percentages are of those energies' mean size. The clean slab has no moment in rev-vdW-DF2, but r²SCAN+rVV10 has a magnetic state that is 1 meV an atom lower, which isn't used.", "method": "Plane-wave PAW DFT. rev-vdW-DF2 made the structures and vibrations, from starts that learned potentials proposed, and r²SCAN+rVV10, optB88-vdW and RPBE are single points on those structures. optB88-vdW is close kin to rev-vdW-DF2, so their agreement shows little, and RPBE has no dispersion, so it binds large fragments too weakly. A star marks what is adsorbed. Each fragment is alone in its cell on a clean face, where a film that grows is crowded and rough. Energies are electronic, with no zero-point energy unless they say so. The slab is Al56Ru56, with its lowest 56 atoms held, in a cell of 1.77 nm² by 25 Å, with a dipole correction. Its k-mesh is 2×2 shifted for structures and 3×3 shifted for energies, which are extrapolated from a Gaussian smearing of 0.2 eV. Each energy had a search for lower electronic states. rev-vdW-DF2's also tested for a magnet, and the other methods have spin only where it found one. Free molecules and solids were relaxed in rev-vdW-DF2 too, in cells and meshes of their own, and each method has one cutoff for them and the slab. Atoms count as bonded within 1.22 times the sum of their covalent radii plus 0.1 Å, and hollows of different stacking aren't told apart. Wavenumbers are with the slab held still, so by the reduced mass the stretch of a bond to one of its atoms is too low, by up to about half where that atom is much the lighter.", "search": "The learned potential PET-MAD relaxed 112 starts, which were made by docking it at random sites. It then tried 96 changes to the lowest. Another learned potential relaxed 144 more starts. DFT relaxed 5 of the proposed structures. Its state came from none of those searches' starts, but from a second search or a saddle's descent.", "known_errors": ["Against 9 binding energies of H, O and small molecules on Ru, Rh and Ir, derived from measurements, the mean absolute error was 0.33 eV (29% of the mean size) in rev-vdW-DF2, 0.49 (43%) in r²SCAN+rVV10, 0.33 (29%) in optB88-vdW and 0.29 (25%) in RPBE. In rev-vdW-DF2, all of them were too strong. RPBE's error is mostly that of NH₃ and two alkanes, which it binds too weakly or not at all. In rev-vdW-DF2, 7 differences between them of over 0.2 eV (0.61 on average) were 25% off, and 100% had the right sign. So rev-vdW-DF2 missed our pass mark (0.2 eV and 25%, with differences under 50% off and 85% right in sign). Trends between faces are barely tested. No measured case had a halogen, a precursor or a large ligand, or was on Mo or a compound.", "In all 26 whole reactions that were checked against tabulated enthalpies (of metal halides, carbonyls and RuO₄), all four methods put the way from the gaseous precursor to the film too far uphill, by a mean 1.6 to 1.9 eV a molecule (47% to 57% of the mean size). Their spread doesn't show this error, and how it's shared among the steps is unknown.", "A random 75 early fragments were searched again, about three times as hard and from another seed. In rev-vdW-DF2 that found a state over 0.1 eV lower (3% of a mean formation energy) in 6 of them, by at most 0.8 eV. The larger ones among them had had about 50 to 65 starts on PET-MAD, where later ones have 112."], "first_starts_that_became_something_else_on_PET-MAD": {"Ru(CO)* + acac*": 5, "RuH(CH3C(O)CC(CH3)O)(CO)*": 2, "RuO(CH3CCC(CH3)O)(CO)* + H*": 1}, "formation_energy_eV": {"reaction": "Ru(solid) + 6 CH4(g) + 3 H2O(g) → Ru(acac)(CO)* + 11.5 H2(g)", "rev-vdW-DF2": 5.46, "r²SCAN+rVV10": 6.07, "optB88-vdW": 5.27, "RPBE": 8.34, "range": "3.07 eV, 49% of their mean size (0.80 eV without RPBE)", "signs": "agree"}, "in_rev-vdW-DF2": {"bonded": "Ru to 2 Al and 2 Ru; C to 1 Ru (×3); O to 1 Ru; O to 1 Al and 1 Ru", "bonds_to_the_slab_Å": {"Ru1–Al(s)": [2.38, 2.71], "Ru1–Ru(s)": [2.73, 2.84], "C6–Ru(s)": [2.28], "O7–Ru(s)": [2.08], "C8–Ru(s)": [2.19], "O15–Al(s)": [1.94], "O15–Ru(s)": [2.18], "C16–Ru(s)": [2.02]}, "own_bonds_Å": {"C2–C6": 1.51, "Ru1–O7": 2.09, "C6–O7": 1.4, "C6–C8": 1.42, "Ru1–C10": 2.13, "C8–C10": 1.5, "Ru1–C11": 2.47, "C10–C11": 1.52, "C10–O15": 1.4, "Ru1–C16": 2.02, "C16–O17": 1.19}, "bader_charge_e": -1.93, "bader_charges_e": {"Ru1": -0.07, "C2": 0.03, "C6": 0.38, "O7": -1.0, "C8": -0.14, "C10": 0.4, "C11": -0.02, "O15": -1.23, "C16": 0.67, "O17": -1.11}, "work_function_eV": {"clean": 4.91, "with_it": 4.58}, "d_band_centre_of_the_bonded_atoms_when_clean_eV": -0.83, "largest_move_of_a_slab_atom_Å": 0.21, "wavenumbers_cm-1": "45 102 106 127 156 180 186 201 229 245 253 267 287 302 315 341 395 418 436 451 478 518 542 581 619 777 828 854 886 967 984 1006 1065 1098 1129 1208 1334 1354 1364 1397 1409 1436 1449 1736 2605 2908 2948 2962 2988 3026 3050", "poses_and_their_eV_above_it_on_the_structures_mesh": [["Ru to 2 Al and 2 Ru; C to 1 Ru (×3); O to 1 Ru; O to 1 Al and 1 Ru", 0.0], ["Ru to 2 Al and 2 Ru; C to 1 Ru (×2); O to 1 Ru (×2); C to 1 Al and 1 Ru", 0.15], ["Ru to 1 Al and 2 Ru; C to 1 Ru (×2); C to 1 Al and 1 Ru; H to 1 Ru; O to 1 Al", 0.16], ["Ru to 2 Al and 2 Ru; C to 1 Ru (×3); O to 1 Al and 1 Ru; O to 1 Ru (×2); C to 1 Al and 2 Ru", 0.19], ["Ru to 1 Al and 2 Ru; C to 1 Ru (×3); O to 1 Al and 1 Ru", 0.3]], "structure_Å": "Ru1 0.00 0.00 1.90; C2 -3.60 2.00 3.00; H3 -4.65 1.67 2.99; H4 -3.24 2.00 4.04; H5 -3.57 3.04 2.64; C6 -2.73 1.08 2.19; O7 -1.41 1.53 2.13; C8 -2.91 -0.33 2.18; H9 -3.80 -0.74 2.69; C10 -1.70 -1.22 2.25; C11 -1.07 -1.42 3.62; H12 -0.25 -0.66 3.85; H13 -1.80 -1.24 4.42; H14 -0.61 -2.41 3.70; O15 -2.00 -2.42 1.60; C16 1.60 -1.23 2.11; O17 2.22 -1.62 3.05; Al(s) -0.88 -0.71 -0.20; Al(s) 1.57 1.09 -0.02; Ru(s) 1.62 -1.51 0.11; Ru(s) -0.87 1.90 0.15; Ru(s) -3.37 0.32 0.13; Al(s) -3.30 -2.30 0.16; Ru(s) -0.88 -3.35 -0.03"}, "run_times": ["a search for a fragment's poses with the learned potential PET-MAD (129 atoms): 1,207 s on 16 vCPUs (Intel Xeon).", "relaxations with a learned potential, and not DFT (129 atoms): 34 s on one shared H100.", "rev-vdW-DF2 relaxation of a slab, 6 runs (112 to 129 atoms): 59 to 1,466 s each on 16 vCPUs (AMD EPYC, Intel Xeon).", "rev-vdW-DF2 single point on a slab, with a search for lower electronic states, 3 runs (112 to 129 atoms): 43 to 1,091 s each on 16 vCPUs (AMD EPYC, Intel Xeon).", "r²SCAN+rVV10 single point on a slab, with a search for lower electronic states, 2 runs (112 to 129 atoms): 177 to 337 s each on 16 vCPUs (AMD EPYC).", "optB88-vdW single point on a slab, with a search for lower electronic states, 2 runs (112 to 129 atoms): 97 to 302 s each on 16 vCPUs (AMD EPYC, Intel Xeon).", "RPBE single point on a slab, with a search for lower electronic states, 2 runs (112 to 129 atoms): 69 to 85 s each on 16 vCPUs (AMD EPYC).", "rev-vdW-DF2 force constants of an adsorbate by finite differences in the DFT code, 3 runs (129 atoms): 875 to 1,570 s each on 16 vCPUs (AMD EPYC, Intel Xeon)."]}